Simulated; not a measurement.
{"material": "amorphous C₈₂Si₁₈ at 2.931 g/cm³", "nominal_atomic_percent": {"C": 82.0, "Si": 18.0}, "how_its_cells_were_made": "Learned potentials (NEPs) cooled 6 melts of about 100 atoms (starting temperature 4500 to 4700 K) at 41 to 160 K/ps, at the stated density. Of several coolings of each, the amorphous one of lowest energy was annealed by the learned potential PET-MAD. The amorphous ones were 4 from NEP89. VASP, in r²SCAN+rVV10 without spin, then relaxed each glass's atoms at 0 K. Springs hindered gas molecules from forming while it was hot. The density is an input. So fast a quench leaves far more dangling bonds than a real film has, and the composition may really crystallise or unmix.", "cells": 4, "density": {"method": "It's an input.", "g_per_cm3": 2.93}, "pressure": {"method": "The static pressure at that density, in r²SCAN+rVV10 by our DFT code.", "known_error": "It was within 1.5 GPa of VASP's in 19 films. It depends on the quench, and isn't a prediction of a deposited film's stress.", "gpa": 5.0}, "thermal_conductivity": {"method": "Calculated by the harmonic theory of Allen and Feldman, in r²SCAN+rVV10 without spin, by our plane-wave PAW DFT code. That relaxed each cell's atoms again at its volume, to 0.003 eV/Å, and found its force constants by perturbation theory, at 500 eV and the k-point (¼, ¼, ¼). They were interpolated to 4×4×4 wavevectors. The long-ranged forces of the Born charges are left out in every cell, where the filled and empty levels at that k-point, which may be a defect's, lie within 0.5 eV, and the levels there are smeared by 0.05 eV. A mode's diffusivity sums its couplings to the others by the heat flux, and we gave that sum's delta function a Gaussian's standard deviation of 2.4 meV, which is four spacings of the lower half of the modes. The modes have Bose–Einstein statistics, and the structure is frozen at every temperature. Anharmonicity, the long free paths of sound waves, any electrons' heat and a film's interfaces are left out.", "known_error": "It failed its check, and can read far too low. For 17 films of silicon nitride, silicon and carbon at room temperature, it gave a median 0.7 of the measured value, and 0.4 to 1.0 for eight in ten. It told them apart no better than one constant does. Hydrogenated silicon came out at a third of the measured value, and a bulk diamond-like carbon at under a tenth. Three carbon films read 0.8 to 1.5 at room temperature, and 0.4 to 0.9 at 100 K.", "numerical_tests": "In tests on ten networks' cells, more k-points moved the value at 300 K by 1% or less, and the Born charges' forces by up to 3%. Twice the atoms raised silicon's by 11%. VASP's force constants, with our own sum, agreed within about 1% in one cell.", "cautions": ["Some of these results are doubtful; see the notes after them."], "at_300_k_w_per_m_k": 1.46, "its_standard_error_over_the_cells": 0.02, "by_cell_at_300_k_w_per_m_k": {"1": 1.42, "2": 1.43, "3": 1.5, "4": 1.49}, "thermal_diffusivity_at_300_k_mm2_per_s": 0.687, "by_temperature_w_per_m_k": {"100 K": 0.441, "150 K": 0.763, "200 K": 1.04, "250 K": 1.27, "300 K": 1.46, "400 K": 1.72, "500 K": 1.88, "600 K": 1.98}, "notes_on_the_results": {"cautions": ["In cell 4, halving or doubling the Gaussian changes the value at 300 K by 12%.", "In every cell, halving or doubling the Gaussian changes the value at 100 K by 22 to 32%."]}}, "minimum_thermal_conductivity": {"method": "Cahill and Pohl's formula, for comparison, with the speeds of sound from Voigt's averages of VASP's r²SCAN+rVV10 elastic constants. For those a learned potential proposed how the ions follow a strain.", "known_error": "For 17 films, the value at 300 K was a median 0.75 of the measured one, and 0.55 to 1.5 for eight in ten. It told them apart no better than one constant does.", "longitudinal_and_transverse_speeds_km_per_s": [12.4, 7.33], "at_300_k_w_per_m_k": 1.8, "at_high_temperature_w_per_m_k": 3.6}, "thermodynamics": {"method": "Our harmonic sums over the same r²SCAN+rVV10 modes of our DFT code, at constant volume.", "known_error": "They weren't checked against measurements. They leave out anharmonicity, expansion, the glass transition and the configurational entropy.", "heat_capacity_j_per_g_k": {"100 K": 0.124, "150 K": 0.272, "200 K": 0.43, "250 K": 0.583, "300 K": 0.724, "400 K": 0.956, "500 K": 1.13, "600 K": 1.25}, "vibrational_entropy_at_300_k_j_per_k_and_mole_of_atoms": 6.81, "zero_point_energy_mev_per_atom": 142.0}, "vibrations": {"method": "Our sums over the same harmonic r²SCAN+rVV10 modes and Allen–Feldman diffusivities of our DFT code, with the cells pooled. A participation ratio is 1 where all atoms share a mode's energy equally.", "known_error": "They weren't checked against measurements. In four cells of various glasses, VASP's wavenumbers agreed within about 5 cm⁻¹ (root mean square). So small a cell describes the lowest band poorly, and overstates a localised mode's participation ratio.", "columns": ["per cent of the modes", "their mean diffusivity in mm²/s", "per cent of the conductivity at 300 K", "their mean participation ratio at Γ"], "by_wavenumber_per_cm": {"0 to 100": [0.3, 6.36, 5.9, null], "100 to 200": [3.1, 1.527, 15.3, 0.21], "200 to 300": [7.2, 0.918, 19.8, 0.28], "300 to 400": [9.2, 0.743, 18.3, 0.33], "400 to 500": [9.1, 0.642, 13.5, 0.41], "500 to 600": [9.0, 0.568, 10.0, 0.45], "600 to 700": [9.1, 0.496, 7.2, 0.44], "700 to 800": [9.5, 0.378, 4.6, 0.4], "800 to 900": [8.5, 0.324, 2.7, 0.31], "900 to 1000": [7.8, 0.256, 1.5, 0.26], "1000 to 1100": [6.7, 0.191, 0.7, 0.25], "1100 to 1200": [5.9, 0.154, 0.4, 0.21], "1200 to 1300": [4.7, 0.078, 0.1, 0.16], "1300 to 1400": [4.1, 0.049, 0.0, 0.11], "1400 to 1500": [2.7, 0.037, 0.0, 0.08], "1500 to 1600": [2.2, 0.024, 0.0, 0.05], "1600 to 1700": [0.9, 0.008, 0.0, 0.03], "1700 to 1800": [0.1, 0.0, 0.0, 0.02]}}, "notes_on_the_results": {"remarks": ["2 of the 6 melts ended with crystallites or stacked layers, and are left out."]}, "run_times": ["r²SCAN+rVV10 relaxation, perturbation theory and Allen–Feldman sums in our DFT code, 4 runs (100 atoms): 290 to 385 s each on 16 vCPUs (AMD EPYC)."]}